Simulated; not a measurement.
{"formula": "Y5Ni2Ge", "space_group": "I4/mcm", "property": "relaxed structure and formation energy", "method": {"name": "r²SCAN", "program": "dft", "known_error": "On alloys and other crystals with few anions or none in our tests, it missed measured formation enthalpies by 0.05 eV per atom and volumes by 1.5% on average. Its competing phases and elements may have used any of our builds. Put on one zero, their energies agreed within 0.13 meV per atom in nine of ten, but about one magnetic run in fifty ended in another state."}, "notes": ["A learned potential took the relaxation's first steps, and DFT finished it. No distortion of lower symmetry was looked for, except any that an order of spins or orbitals brings, so the crystal may be unstable against one.", "The hull is built from a list of measured and predicted phases of these elements, in the same method. Most of those were relaxed by a learned potential and then loosely by DFT, which in a few left the potential's cell as it was.", "In our tests the cohesive energies of 22 transition metals missed by 0.4 eV per atom on average, and a compound carries its elements' errors in proportion.", "The states at the Fermi level are averaged over about 0.1 eV.", "A label such as Y1 counts that element's sites, in the structure's order.", "The formation energy is relative to hcp Y (ferromagnetic in r²SCAN, unlike the real metal; the moments lower that metal by about 40 meV per Y atom), ferromagnetic fcc Ni and diamond Ge.", "Our list of phases has no other structure of this formula, so none was compared."], "structure": {"cell": {"a": 7.566, "c": 12.999}, "sites": [["Y", "4c", 0, 0, 0], ["Y", "16l", 0.1616, 0.6616, 0.1409], ["Ni", "8h", 0.3743, 0.8743, 0], ["Ge", "4a", 0, 0, 0.25]], "relaxed_in": "r²SCAN", "before_relaxation": {"source": "a calculated one from the Alexandria database", "space_group": "I4/mcm", "cell": {"a": 7.584, "c": 13.083}, "sites": [["Y", "4c", 0, 0, 0], ["Y", "16l", 0.1614, 0.6614, 0.1416], ["Ni", "8h", 0.3739, 0.8739, 0], ["Ge", "4a", 0, 0, 0.25]]}}, "values": {"formation_energy_eV_per_atom": -0.462, "energy_above_hull_meV_per_atom": 40, "cohesive_energy_eV_per_atom": 4.69, "band_gap_eV": 0.0, "states_at_fermi_level_per_eV_per_atom": 0.88, "unenhanced_sommerfeld_coefficient_mJ_per_K2_per_mol_of_atoms": 2.08, "density_g_per_cm3": 5.66, "volume_Å3_per_atom": 23.25, "magnetic_order": "none", "dimensions_of_bonding": 3, "is_polar": false, "nearest_neighbours_Å": {"Ni–Ni": 2.69, "Y–Ni": 2.86, "Y–Ge": 3.17}, "neighbours": {"Y1": "4 Ni at 2.99 Å, 2 Ge at 3.25 Å and 8 Y at 3.38 Å", "Y2": "3 Ni (2 at 2.86 and 1 at 2.92 Å), 2 Ge at 3.17 Å and 7 Y at 3.38 to 3.74 Å", "Ni": "1 Ni at 2.69 Å and 8 Y (4 at 2.86, 2 at 2.92 and 2 at 2.99 Å)", "Ge": "10 Y (8 at 3.17 and 2 at 3.25 Å)"}, "lowest_mixture_of_other_formulas": [{"formula": "Y5Ge3", "space_group": "P6_3/mcm", "share_of_atoms": 0.333, "formation_energy_eV_per_atom": -0.927, "structure_is_from": "the Materials Project"}, {"formula": "Y3Ni", "space_group": "Pnma", "share_of_atoms": 0.333, "formation_energy_eV_per_atom": -0.206, "structure_is_from": "the Materials Project"}, {"formula": "YNi", "space_group": "Pnma", "share_of_atoms": 0.333, "formation_energy_eV_per_atom": -0.374, "structure_is_from": "the Materials Project"}], "energy_above_that_mixture_meV_per_atom": 40}, "notes_on_the_results": {"notes": ["The relaxed crystal is itself among the listed phases, one from Alexandria.", "No lower state came from starting with parallel or opposed spins. The relaxation ended with a net 0.40 μB in its cell of 16 atoms, which counts as only a trace, so the final run had no spin."]}, "run_times": {"relaxation_and_ground_state": ["The learned potential PET-OMat, first guess at the structure, which DFT may not use (16 atoms): 9 s on 4 vCPUs (AMD EPYC).", "r²SCAN single point, 4 runs (16 atoms): from 14 s (147 k-points, light settings) to 46 s (3×3×3 k-mesh, spin-polarised) on 4 vCPUs, summing to 1.7 min.", "r²SCAN single point, 14 runs (spin-polarised, light settings): from 14 s to 58 s (both of those: 16 atoms, 147 k-points) on 16 vCPUs, summing to 7.0 min.", "r²SCAN relaxation (16 atoms, 5×5×5 k-mesh, spin-polarised, 5 steps): 34 s on 16 vCPUs (AMD EPYC).", "r²SCAN single point with band energies (16 atoms, 147 k-points, bands at 70 k-points): 18 s on 16 vCPUs (AMD EPYC).", "Together these used 2.2 vCPU-hours."]}}